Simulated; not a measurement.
{"formula": "Nb4Mn2Si5", "space_group": "Ibam", "property": "plasma frequency and Fermi velocity", "method": {"name": "r²SCAN", "program": "The DFT code and BoltzTraP2 26.3.1", "known_error": "In our tests on 28 metals, its plasma frequencies missed the measured ones by 13% in the median and were mostly too high, most of all in the magnets Fe and FeSn, at 1.7 and 2.6 times the measured."}, "notes": ["BoltzTraP2 interpolated the bands from 766 irreducible k-points. The sums over the Fermi surface are at 300 K, without spin–orbit coupling. The plasma frequency is Drude's, unscreened. All electrons are taken to have one mean free path λ, which isn't calculated. Correlations that make electrons heavier are left out.", "These are the figures of the magnetic order that is given, and can change much with that order.", "The remaining notes are on the crystal's structure and ground state.", "r²SCAN can give a metal moments that are too large, or that the real one lacks, and can choose the wrong order."], "structure": {"cell": {"a": 7.91, "b": 16.14, "c": 4.986}, "sites": [["Nb", "8j", 0.1128, 0.1417, 0], ["Nb", "8j", 0.2438, 0.4368, 0], ["Mn", "8g", 0, 0.3062, 0.25], ["Si", "4a", 0, 0, 0.25], ["Si", "8j", 0.0814, 0.5704, 0], ["Si", "8j", 0.2045, 0.782, 0]], "relaxed_in": "r²SCAN", "starting_structure": "a calculated one from the Alexandria database"}, "values": {"plasma_frequency_eV": 1.99, "rms_fermi_velocity_1e5_m_per_s": 2.36, "resistivity_times_mean_free_path_1e-16_ohm_m2": 31.9, "lowest_plasma_frequency_eV": 1.21, "highest_plasma_frequency_eV": 2.37, "resistivity_times_mean_free_path_along_best_axis_1e-16_ohm_m2": 23.9, "resistivity_times_mean_free_path_along_worst_axis_1e-16_ohm_m2": 80.6}, "ground_state": {"method": "r²SCAN", "program": "dft", "energy_above_hull_meV_per_atom": 23, "magnetic_order": "antiferromagnetic"}, "notes_on_the_results": {"notes": ["The plasma frequency is 2.37 eV along c, 2.20 along a and 1.21 along b, with a root mean square of 1.99. On their own k-mesh, these sums have 0.39 states per eV and atom at the Fermi level.", "The resistivity times λ is 23.9 × 10⁻¹⁶ Ω m² along c, 25.0 along a and 80.6 along b, with a harmonic mean of 31.9."]}, "run_times": {"this_property": ["r²SCAN single point with band energies, 8 runs (22 atoms, 320 k-points, spin-polarised): from 49 s (bands at 51 k-points) to 3.3 min (bands at 320 k-points) on 16 vCPUs (AMD EPYC), summing to 16 min.", "BoltzTraP2, band interpolation and Boltzmann transport, 4 runs (22 atoms, 16 bands): from 4 s (51 irreducible k-points) to 7 s (766 irreducible k-points) on 4 vCPUs (Intel Xeon), summing to 21 s.", "Together these used 4.3 vCPU-hours."]}}